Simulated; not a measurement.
{"formula": "ZnSnP4O12", "space_group": "C2/c", "property": "electric field gradients and quadrupole couplings", "method": {"name": "r²SCAN", "program": "dft", "known_error": "In our tests on 74 crystals, 83 quadrupole couplings of various elements lay typically 10% from the measured ones, and within 25% four times in five, though small ones can be far off."}, "notes": ["The gradients are for atoms at rest. Vzz is the tensor's principal value of largest size. A coupling is the size of eQVzz/h, for the isotope's tabulated quadrupole moment Q (Stone, IAEA, INDC(NDS)-0833, 2021). A site's number counts its element's sites in the structure's order.", "Spin–orbit coupling is left out, which can move the gradients at and beside Sn. In our tests it moved some heavy elements' by next to nothing, and Bi's in Bi₂Se₃ by over half.", "The remaining notes are on the crystal's structure and ground state.", "The gap in r²SCAN is typically 20 to 30% too narrow, by our tests."], "caution": "Some of these results are doubtful; see the notes after them.", "structure": {"cell": {"a": 12.624, "b": 10.388, "c": 8.904, "beta": 126.07}, "sites": [["Zn", "4e", 0, 0.3196, 0.25], ["Sn", "4a", 0, 0, 0], ["P", "8f", 0.2253, 0.4411, 0.9774], ["P", "8f", 0.2308, 0.2496, 0.2253], ["O", "8f", 0.1099, 0.2101, 0.2112], ["O", "8f", 0.1324, 0.45, 0.4121], ["O", "8f", 0.1322, 0.0408, 0.8736], ["O", "8f", 0.1708, 0.3269, 0.0357], ["O", "8f", 0.1622, 0.1813, 0.6084], ["O", "8f", 0.2099, 0.3789, 0.7997]], "relaxed_in": "r²SCAN", "starting_structure": "a calculated one from the Alexandria database"}, "values": {"sites": {"Zn": {"Vzz_1e21_V_per_m2": 7.14, "asymmetry": 0.3, "Vzz_axis": "at 62° to its shortest bond (to O)", "isotope": "67Zn", "quadrupole_coupling_size_MHz": 21.0, "highest_NQR_line_MHz": 6.21}, "Sn": {"Vzz_1e21_V_per_m2": 4.44, "asymmetry": 0.96}, "P1": {"Vzz_1e21_V_per_m2": -7.67, "asymmetry": 0.55}, "P2": {"Vzz_1e21_V_per_m2": -7.2, "asymmetry": 0.69}, "O1": {"Vzz_1e21_V_per_m2": 9.42, "asymmetry": 0.66, "isotope": "17O", "quadrupole_coupling_size_MHz": 5.83, "highest_NQR_line_MHz": 1.63}, "O2": {"Vzz_1e21_V_per_m2": 10.9, "asymmetry": 0.2, "isotope": "17O", "quadrupole_coupling_size_MHz": 6.75, "highest_NQR_line_MHz": 2.01}, "O3": {"Vzz_1e21_V_per_m2": 7.71, "asymmetry": 0.59, "isotope": "17O", "quadrupole_coupling_size_MHz": 4.77, "highest_NQR_line_MHz": 1.35}, "O4": {"Vzz_1e21_V_per_m2": 13.4, "asymmetry": 0.31, "isotope": "17O", "quadrupole_coupling_size_MHz": 8.28, "highest_NQR_line_MHz": 2.44}, "O5": {"Vzz_1e21_V_per_m2": 8.47, "asymmetry": 0.27, "isotope": "17O", "quadrupole_coupling_size_MHz": 5.25, "highest_NQR_line_MHz": 1.55}, "O6": {"Vzz_1e21_V_per_m2": 13.7, "asymmetry": 0.37, "isotope": "17O", "quadrupole_coupling_size_MHz": 8.48, "highest_NQR_line_MHz": 2.48}}}, "ground_state": {"method": "r²SCAN", "program": "dft", "energy_above_hull_meV_per_atom": 64, "magnetic_order": "none"}, "notes_on_the_results": {"notes": ["Where the asymmetry is near 1, Vzz's sign and axis say little.", "The remaining notes are on the crystal's structure and ground state.", "The crystal's relaxation moved far from the starting structure."]}, "run_times": {"this_property": ["r²SCAN single point with electric field gradients (36 atoms, 105 k-points): 17 s on 16 vCPUs (AMD EPYC)."]}}